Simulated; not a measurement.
{"formula": "Ti2ZnGa", "space_group": "Fm-3m", "property": "magnetic ground state among collinear orders", "method": {"name": "r²SCAN", "program": "dft", "known_error": "On metals with no moment on V to Ni or in an f shell in our tests, it told rightly whether a magnet has a net moment or is an antiferromagnet in 4 of 7, gave moments to 7 of 18 that have no magnetic order, and made weak magnets' moments several times too large. Its competing phases and elements may have used any of our builds. Put on one zero, their energies agreed within 0.13 meV per atom in nine of ten, but about one magnetic run in fifty ended in another state."}, "notes": ["The moments are spins alone, and a site's is that within a sphere whose radius is about 0.4 of its atom's shortest bond.", "The polarisation is averaged over about 0.1 eV."], "caution": "Some of these results are doubtful; see the notes after them.", "values": {"magnetic_order": "ferromagnetic", "kind_of_order_is_decided_in_this_method": false, "net_moment_μB_per_formula_unit": 0.84, "magnetisation_T": 0.16, "site_moments_μB": {"Ti": 0.34}, "spin_polarisation_at_fermi_level_percent": 41, "list_of_orders": [{"order": "parallel spins", "energy_meV_per_magnetic_atom": 0}, {"order": "spins opposed in half of the Ti–Ti pairs at 3.13 Å", "energy_meV_per_magnetic_atom": 4.4}, {"order": "spins opposed in half of the Ti–Ti pairs at 3.13 Å (0.2 μB on Ti)", "energy_meV_per_magnetic_atom": 5.5}, {"order": "no moments", "energy_meV_per_magnetic_atom": 7.4}]}, "structure": {"cell": {"a": 6.27}, "sites": [["Ti", "8c", 0.25, 0.25, 0.25], ["Zn", "4a", 0, 0, 0], ["Ga", "4b", 0.5, 0.5, 0.5]], "relaxed_in": "r²SCAN", "starting_structure": "a calculated one from the Alexandria database"}, "ground_state": {"method": "r²SCAN", "program": "dft", "energy_above_hull_meV_per_atom": 90}, "notes_on_the_results": {"notes": ["By their coarse meshes of k-points, the list's energies can be several meV off.", "Another structure of this formula, one from OQMD in space group P4/mmm, lies 78 meV per atom below the crystal.", "The magnetic order is undecided, since the lowest states are too close to rank with confidence. One of them has opposed spins and no net moment, and the values are for another. DFT often gives a metal weak moments that the real one lacks, so this one's may not be real.", "This is the lowest state found from seven collinear starts. The list's distances and energies, per Ti, are from rougher runs with fewer k-points, on the structure relaxed from parallel spins. With the two compared states relaxed and with the full k-points, the best other state, which has no moments, lies 5.9 meV per Ti higher. An order that turns over less often, as with two layers up and two down, or unevenly, as with one spin in four, lies closer to parallel spins, at +2.7 meV per Ti with the full k-points, but isn't counted as the best other state. At least one more order whose period is longer than the shortest in its direction lies closer too, and isn't counted either."]}}